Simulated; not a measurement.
{"formula": "WP2O7", "space_group": "Pa-3", "property": "Bader charges", "method": {"name": "r²SCAN+U (U = 3 eV on W), with Bader's analysis of the density", "program": "our DFT code", "known_error": "In our tests on over 100 crystals, our DFT code's and VASP's mean charges of an element differed by 0.01 e in the median, and by about 0.3 e at most, in perchlorates, where our DFT code's match a calculation with all the electrons."}, "notes": ["Sites are numbered by element in the order of the structure's list, and are given only where an element's atoms differ by 0.05 e or more.", "A Bader charge is not an oxidation state: in a salt it's usually smaller, and in an alloy it also counts how the atoms share the space.", "Our own script averages the atoms' charges, and gives any maximum of the density on a bond between two like atoms of a non-metal or metalloid to those atoms.", "The values leave out spin–orbit coupling.", "The remaining notes are on the crystal's structure and ground state.", "A real form can lie above another if it is made at high pressure or temperature. DFT can also misrank two forms, as r²SCAN puts rutile above anatase, and hcp Co above bcc.", "The gap in r²SCAN+U may be too narrow, but a U on Mo or W can also open a gap in a crystal that is really a metal.", "The magnetic orders were compared without spin–orbit coupling, which is strong on W, and can change which is lowest.", "r²SCAN+U can choose the wrong magnetic order, or give one to a crystal that really has none."], "structure": {"cell": {"a": 8.292}, "sites": [["W", "4a", 0, 0, 0], ["P", "8c", 0.39, 0.39, 0.39], ["O", "4b", 0.5, 0.5, 0.5], ["O", "24d", 0.0547, 0.7183, 0.4094]], "relaxed_in": "r²SCAN+U (U = 3 eV on W)", "starting_structure": "a calculated one from the Materials Project"}, "values": {"mean_charges_e": {"W": 2.74, "P": 3.95, "O": -1.52}, "charges_of_unlike_sites_e": {"O1": -1.63, "O2": -1.5}, "mean_basin_volumes_Å3": {"W": 11.2, "P": 2.7, "O": 17.0}}, "ground_state": {"method": "r²SCAN+U", "program": "our DFT code", "energy_above_hull_meV_per_atom": 38, "magnetic_order": "antiferromagnetic"}, "notes_on_the_results": {"notes": ["The basins leave out 5% of the cell, where the density is under 0.001 electrons per bohr³.", "The remaining notes are on the crystal's structure and ground state.", "The crystal lies 38 meV per atom above another structure of this formula, one from the Materials Project in space group P2_1."]}, "run_times": {"this_property": ["Our DFT code, r²SCAN+U single point with Bader charges (40 atoms, 5×5×5 k-mesh, spin-polarised): 1.8 min on 16 vCPUs (AMD EPYC)."]}}